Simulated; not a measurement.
{"formula": "KAuBr2Cl2", "space_group": "C2/c", "property": "relaxed structure and formation energy", "method": {"name": "r²SCAN+rVV10", "program": "dft"}, "notes": ["A learned potential took the relaxation's first steps, and DFT finished it. No distortion of lower symmetry was looked for, except any that an order of spins or orbitals brings, so the crystal may be unstable against one.", "The values with spin–orbit coupling rest on a further run, with no atom moved. All the others leave it out.", "The hull is built from a list of measured and predicted phases of these elements, in the same method. Most of those were relaxed by a learned potential and then loosely by DFT, which in a few left the potential's cell as it was.", "In our tests the cohesive energies of 22 transition metals missed by 0.4 eV per atom on average, and a compound carries its elements' errors in proportion.", "The formation energy is relative to bcc K, fcc Au, solid Br₂ and Cl₂ molecules.", "Our list of phases has no other structure of this formula, so none was compared.", "In our tests on compounds of Rh, Ir, Pd, Pt or Au with oxygen or a halogen, the gap in r²SCAN+rVV10 was typically 30 to 50% narrower than HSE06's, which may itself be too wide."], "structure": {"cell": {"a": 12.324, "b": 5.738, "c": 9.879, "beta": 102.29}, "sites": [["K", "4e", 0, 0.2254, 0.25], ["Au", "4c", 0.25, 0.25, 0], ["Br", "8f", 0.2341, 0.0786, 0.6544], ["Cl", "8f", 0.0594, 0.2611, 0.9325]], "relaxed_in": "r²SCAN+rVV10", "before_relaxation": {"source": "a calculated one, made by putting other elements into a structure from the Materials Project or the Crystallography Open Database and relaxing it with the learned potential PET-OMat", "space_group": "C2/c", "cell": {"a": 12.777, "b": 6.031, "c": 10.345, "beta": 102.16}, "sites": [["K", "4e", 0, 0.2177, 0.25], ["Au", "4c", 0.25, 0.25, 0], ["Br", "8f", 0.2373, 0.0583, 0.654], ["Cl", "8f", 0.0652, 0.2566, 0.9364]]}}, "values": {"formation_energy_eV_per_atom": -1.006, "energy_above_hull_meV_per_atom": 0, "cohesive_energy_eV_per_atom": 2.73, "band_gap_eV": 1.59, "gap_is_direct": false, "least_direct_gap_eV": 1.69, "density_g_per_cm3": 4.54, "volume_Å3_per_atom": 28.44, "magnetic_order": "none", "formation_energy_with_spin_orbit_eV_per_atom": -1.011, "band_gap_with_spin_orbit_eV": 1.56, "least_direct_gap_with_spin_orbit_eV": 1.67, "dimensions_of_bonding": 3, "is_polar": false, "nearest_neighbours_Å": {"Au–Cl": 2.3, "Au–Br": 2.46, "K–Cl": 3.32}, "neighbours": {"K": "6 Cl (2 at 3.32, 2 at 3.38 and 2 at 3.45 Å) and 4 Br (2 at 3.40 and 2 at 3.66 Å)", "Au": "2 Cl at 2.30 Å and 2 Br at 2.46 Å [AuCl₂Br₂ square]", "Br": "1 Au at 2.46 Å and 2 K at 3.40 and 3.66 Å", "Cl": "1 Au at 2.30 Å and 3 K (1 at 3.32, 1 at 3.38 and 1 at 3.45 Å)"}, "lowest_mixture_of_other_formulas": [{"formula": "KAuBr4", "space_group": "P2_1/c", "share_of_atoms": 0.5, "formation_energy_eV_per_atom": -0.835, "structure_is_from": "the Materials Project"}, {"formula": "KAuCl4", "space_group": "P2_1/c", "share_of_atoms": 0.5, "formation_energy_eV_per_atom": -1.166, "structure_is_from": "the Materials Project"}], "energy_above_that_mixture_meV_per_atom": -6}, "notes_on_the_results": {"notes": ["No moments survive from a start with parallel spins.", "The band gap is indirect, from a point near k = (0.28, 0.37, 0.28) to the zone-boundary point k = (1, 0, 0). The least direct gap lies at a point near k = (0.67, 0.4, −0.17). Here k is in the reciprocal axes of the conventional cell."], "on_the_method": {"known_error": "On compounds with a large volume per atom in our tests, it missed measured formation enthalpies by 0.06 eV per atom and volumes by 1.7% on average. Its competing phases and elements may have used any of our builds. Put on one zero, their energies agreed within 0.13 meV per atom in nine of ten, but about one magnetic run in fifty ended in another state."}}, "run_times": {"relaxation_and_ground_state": ["The learned potential PET-MAD, first guess at the structure, which DFT may not use (12 atoms): 13 s on 4 vCPUs (AMD EPYC).", "r²SCAN+rVV10 single point, 2 runs (12 atoms): 9 s (24 k-points) and 25 s (30 k-points, spin-polarised) on 4 vCPUs (Intel Xeon).", "r²SCAN+rVV10 single point (12 atoms, 120 k-points): 14 s on 16 vCPUs (Intel Xeon).", "r²SCAN+rVV10 relaxation (12 atoms, 30 k-points, 6 steps): 10 s on 16 vCPUs (Intel Xeon).", "r²SCAN+rVV10 single point with band energies, 2 runs (12 atoms, 30 k-points): 11 s (bands at 74 k-points) and 12 s (bands at 29 k-points) on 16 vCPUs (Intel Xeon).", "r²SCAN+rVV10+SOC single point with band energies (12 atoms, 24 k-points, bands at 13 k-points): 15 s on 16 vCPUs (Intel Xeon).", "Together these used 20 vCPU-minutes."]}}